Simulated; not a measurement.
{"formula": "Mo5O12F3", "space_group": "P1", "property": "Bader charges", "method": {"name": "r²SCAN+U (U = 2.7 eV on Mo), with Bader's analysis of the density", "program": "our DFT code", "known_error": "In our tests on over 100 crystals, our DFT code's and VASP's mean charges of an element differed by 0.01 e in the median, and by about 0.3 e at most, in perchlorates, where our DFT code's match a calculation with all the electrons."}, "notes": ["Sites are numbered by element in the order of the structure's list, and are given only where an element's atoms differ by 0.05 e or more.", "A Bader charge is not an oxidation state: in a salt it's usually smaller, and in an alloy it also counts how the atoms share the space.", "Our own script averages the atoms' charges, and gives any maximum of the density on a bond between two like atoms of a non-metal or metalloid to those atoms.", "The remaining notes are on the crystal's structure and ground state.", "The gap in r²SCAN+U may be too narrow, but a U on Mo or W can also open a gap in a crystal that is really a metal.", "r²SCAN+U can choose the wrong magnetic order, or give one to a crystal that really has none.", "A U can give moments to a compound with one d electron that really has none, as it does the metal SrVO₃, and VO₂, whose ions really pair."], "structure": {"cell": {"a": 5.524, "b": 6.68, "c": 8.439, "alpha": 76.7, "beta": 71.12, "gamma": 89.65}, "sites": [["Mo", "1a", 0, 0, 0], ["Mo", "1a", 0.1124, 0.8058, 0.5985], ["Mo", "1a", 0.4208, 0.6283, 0.1909], ["Mo", "1a", 0.5287, 0.4202, 0.7947], ["Mo", "1a", 0.7677, 0.2216, 0.3913], ["O", "1a", 0.0782, 0.9111, 0.7884], ["O", "1a", 0.1664, 0.8147, 0.0951], ["O", "1a", 0.2747, 0.7175, 0.3981], ["O", "1a", 0.281, 0.2125, 0.8922], ["O", "1a", 0.3677, 0.6072, 0.6961], ["O", "1a", 0.4774, 0.5112, 0.9924], ["O", "1a", 0.5896, 0.4313, 0.2904], ["O", "1a", 0.6697, 0.8264, 0.0884], ["O", "1a", 0.6823, 0.3137, 0.595], ["O", "1a", 0.8662, 0.6075, 0.6962], ["O", "1a", 0.8755, 0.1212, 0.1962], ["O", "1a", 0.9542, 0.0012, 0.4998], ["F", "1a", 0.0882, 0.4192, 0.2944], ["F", "1a", 0.4575, 0.024, 0.4909], ["F", "1a", 0.784, 0.2138, 0.8937]], "relaxed_in": "r²SCAN+U (U = 2.7 eV on Mo)", "starting_structure": "a calculated one from the Alexandria database"}, "values": {"mean_charges_e": {"Mo": 2.84, "O": -1.0, "F": -0.73}, "charges_of_unlike_sites_e": {"Mo1": 2.82, "Mo2": 2.92, "Mo3": 2.8, "Mo4": 2.94, "Mo5": 2.75, "O1": -1.04, "O2": -0.96, "O3": -1.04, "O4": -1.01, "O5": -0.95, "O6": -1.03, "O7": -1.0, "O8": -0.99, "O9": -1.04, "O10": -0.98, "O11": -1.01, "O12": -0.99}, "mean_basin_volumes_Å3": {"Mo": 9.2, "O": 15.2, "F": 14.6}}, "ground_state": {"method": "r²SCAN+U", "program": "our DFT code", "energy_above_hull_meV_per_atom": 4, "magnetic_order": "antiferromagnetic"}, "notes_on_the_results": {"notes": ["The basins leave out 5% of the cell, where the density is under 0.001 electrons per bohr³."]}, "run_times": {"this_property": ["Our DFT code, r²SCAN+U single point with Bader charges (40 atoms, 72 k-points, spin-polarised): 6.5 min on 16 vCPUs (AMD EPYC)."]}}